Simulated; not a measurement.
{"formula": "AgPO3", "space_group": "Pnma", "property": "refractive index and optical absorption", "method": {"name": "r²SCAN by independent particles, moved to HSE06's gap, without excitons, local fields, phonons or spin–orbit coupling", "program": "dft", "known_error": "In our tests on 54 crystals with direct gaps over 1.2 eV, it missed the refractive index measured below the gap by 3% on average, while Abbe numbers were about a quarter too high, and absorption near the edge was often only half the measured."}, "notes": ["The onsets share the error of HSE06's gap. In our tests on 80 compounds of Cu or Ag, HSE06 missed the measured gap by 0.35 eV on average, and was usually too narrow.", "The remaining notes are on the crystal's structure and ground state.", "r²SCAN puts Cu's and Ag's filled d levels too high, so such a compound's gap is typically 0.8 to 1.5 eV too narrow, and can close."], "caution": "The crystal's structure or ground state is in some doubt; see the notes after the results.", "values": {"refractive_index_at_long_wavelengths": 1.72, "electronic_permittivity": 2.96, "refractive_index_at_589_nm": 1.74, "refractive_index_at_589_nm_by_polarisation": {"along a": 1.71, "along b": 1.78, "along c": 1.73}, "birefringence_at_long_wavelengths": 0.06, "birefringence_at_589_nm": 0.064, "abbe_number": 49, "onset_of_direct_absorption_at_1_per_μm_eV": 4.97, "onset_above_band_gap_eV": 1.33, "onset_of_direct_absorption_at_10_per_μm_eV": 6.09, "direct_absorption_at_589_nm_per_μm": 0, "efficiency_of_an_ideal_solar_cell_0.5_μm_thick_by_direct_absorption_percent": 0.0}, "structure": {"cell": {"a": 4.459, "b": 11.452, "c": 5.431}, "sites": [["Ag", "4a", 0, 0, 0], ["P", "4c", 0.2673, 0.25, 0.0752], ["O", "4c", 0.421, 0.25, 0.3442], ["O", "8d", 0.3346, 0.1368, 0.9508]], "relaxed_in": "r²SCAN", "starting_structure": "a calculated one from the Alexandria database"}, "ground_state": {"method": "r²SCAN", "program": "dft", "energy_above_hull_meV_per_atom": 60, "magnetic_order": "none"}, "notes_on_the_results": {"notes": ["Every transition is moved up by 1.24 eV, which makes the least direct gap 3.63 eV, as in HSE06. That is also its band gap.", "The transition across r²SCAN's least direct gap, at Γ, is forbidden or nearly so: its Kane energy 2|p|²/m is under 0.01 eV. The first transition at that point whose mean Kane energy is 1 eV or more lies 2.79 eV higher.", "Direct absorption that is under 1 per μm, but can still matter in a thick piece, begins at the least direct gap of 3.63 eV.", "Some polarisation reaches 1 per μm at 4.90 eV, and at 5.20 eV all of them do, a spread of 0.30 eV. By axis, it is first reached at 5.20 eV along a, 4.90 eV along b and 4.93 eV along c.", "The remaining notes are on the crystal's structure and ground state.", "The crystal's relaxation moved far from the starting structure.", "The crystal lies 60 meV per atom above another structure of this formula, a measured one (COD 2229539) in space group P2_1/c."]}, "run_times": {"this_property": ["HSE06 single point with band energies (20 atoms, 36 k-points, bands at 3 k-points): 16 s on 16 vCPUs (AMD EPYC).", "r²SCAN single point with independent-particle optics (20 atoms, 60 k-points, 30-point k-mesh for the optics, 144 bands, k·p interpolation between the k-points): 46 s on 4 vCPUs (AMD EPYC).", "r²SCAN single point with independent-particle optics (20 atoms, 60 k-points, 1 k-point for the optics, 29 empty bands): 14 s on 4 vCPUs (AMD EPYC).", "Together these used 8.3 vCPU-minutes."]}}